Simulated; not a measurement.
{"formula": "Sc3ZnIn2", "space_group": "P4/mmm", "property": "a calculation that gave no result", "of": {"calculation": "magnetocrystalline anisotropy", "settings": {"functional": "r2SCAN", "self-consistent": false}}, "method": {"name": "magnetocrystalline anisotropy, for the crystal as relaxed in r²SCAN", "program": "dft"}, "notes": ["The remaining notes are on the crystal's structure and ground state.", "r²SCAN can give a metal moments that are too large, or that the real one lacks, and can choose the wrong order."], "structure": {"cell": {"a": 3.376, "c": 11.041}, "sites": [["Sc", "1a", 0, 0, 0], ["Sc", "2g", 0, 0, 0.354], ["Zn", "1d", 0.5, 0.5, 0.5], ["In", "2h", 0.5, 0.5, 0.1791]], "relaxed_in": "r²SCAN", "starting_structure": "a calculated one from the Alexandria database"}, "ground_state": {"method": "r²SCAN", "program": "dft", "energy_above_hull_meV_per_atom": 7, "magnetic_order": "antiferromagnetic"}, "notes_on_the_results": {"notes": ["The anisotropy is not settled, since the spins' response to spin–orbit coupling could not be solved."]}, "run_times": {"this_calculation": ["r²SCAN single point with force-theorem magnetic anisotropy, stopped by an error (12 atoms, 162 k-points, spin-polarised): 41 s on 16 vCPUs (AMD EPYC)."]}}